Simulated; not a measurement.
{"formula": "Ta2Nb5Pd2", "space_group": "P-1", "property": "electric field gradients and quadrupole couplings", "method": {"name": "r²SCAN", "program": "our DFT code", "known_error": "In our tests on 74 crystals, 83 quadrupole couplings of various elements lay typically 10% from the measured ones, and within 25% four times in five, though small ones can be far off."}, "notes": ["The gradients are for atoms at rest. Vzz is the tensor's principal value of largest size. A coupling is the size of eQVzz/h, for the isotope's tabulated quadrupole moment Q (Stone, IAEA, INDC(NDS)-0833, 2021). A site's number counts its element's sites in the structure's order.", "Spin–orbit coupling is left out, which can move the gradients at and beside Ta. In our tests it moved some heavy elements' by next to nothing, and Bi's in Bi₂Se₃ by over half.", "The gradient at Pd is what is left of large parts that cancel. In our repeats of gradients over 0.3 × 10²¹ V/m² that passed our other checks, our DFT code's and VASP's sizes differed by over a quarter at 3 of 36 sites of Pd and 12 of 55 of Pt."], "caution": "Some of these results are doubtful; see the notes after them.", "values": {"sites": {"Ta": {"Vzz_1e21_V_per_m2": 12.4, "asymmetry": 0.32, "isotope": "181Ta", "quadrupole_coupling_size_MHz": 948, "highest_NQR_line_MHz": 201}, "Nb1": {"Vzz_1e21_V_per_m2": 9.35, "asymmetry": 0.18, "Vzz_axis": "at 67° to its shortest bond (to Pd)", "isotope": "93Nb", "quadrupole_coupling_size_MHz": 72.4, "highest_NQR_line_MHz": 12.0}, "Nb2": {"Vzz_1e21_V_per_m2": 5.92, "asymmetry": 0.22, "Vzz_axis": "at 55° to its shortest bond (to Ta)", "isotope": "93Nb", "quadrupole_coupling_size_MHz": 45.8, "highest_NQR_line_MHz": 7.6}, "Nb3": {"Vzz_1e21_V_per_m2": 3.63, "asymmetry": 0.16, "Vzz_axis": "at 32° to its shortest bond (to Nb)", "isotope": "93Nb", "quadrupole_coupling_size_MHz": 28.1, "highest_NQR_line_MHz": 4.67}, "Pd": {"Vzz_1e21_V_per_m2": -2.61, "asymmetry": 0.7, "isotope": "105Pd", "quadrupole_coupling_size_MHz": 41.7, "highest_NQR_line_MHz": 11.6}}}, "structure": {"cell": {"a": 2.798, "b": 7.189, "c": 7.937, "alpha": 99.65, "beta": 91.48, "gamma": 99.78}, "sites": [["Ta", "2i", 0.3207, 0.9917, 0.6663], ["Nb", "1a", 0, 0, 0], ["Nb", "2i", 0.127, 0.3369, 0.551], ["Nb", "2i", 0.4538, 0.3412, 0.207], ["Pd", "2i", 0.192, 0.679, 0.1233]], "relaxed_in": "r²SCAN", "starting_structure": "a calculated one from the Alexandria database"}, "ground_state": {"method": "r²SCAN", "program": "our DFT code", "energy_above_hull_meV_per_atom": 46, "magnetic_order": "none"}, "notes_on_the_results": {"notes": ["By Löwdin's projections, Nb1's d orbitals hold 4.38 electrons, and dxy + dx²−y² − (dxz + dyz)/2 − dz² is −0.01, with z along the axis of Vzz; Nb2's d orbitals hold 4.36 electrons, and dxy + dx²−y² − (dxz + dyz)/2 − dz² is −0.01, with z along the axis of Vzz; Nb3's d orbitals hold 4.32 electrons, and dxy + dx²−y² − (dxz + dyz)/2 − dz² is −0.13, with z along the axis of Vzz. These counts move charge from anions to cations, so they compare only between sites with like neighbours, and to about 0.03 electron. A positive imbalance makes Vzz more positive, but uneven p orbitals, which aren't counted, often outweigh it.", "At Ta and Pd, a coarser mesh of k-points may change the gradient by up to a quarter, or by 0.04 × 10²¹ V/m² where it is small."]}, "run_times": {"this_property": ["Our DFT code, r²SCAN single point with electric field gradients, 2 runs (9 atoms): 35 s (1,344 k-points) and 53 s (2,700 k-points) on 16 vCPUs (AMD EPYC).", "Our DFT code, r²SCAN single point (9 atoms, 540 k-points): 20 s on 16 vCPUs (AMD EPYC).", "Together these used 29 vCPU-minutes."]}}